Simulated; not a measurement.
{"formula": "C20H34N2NiO10", "space_group": "P-1", "property": "relaxed structure and formation energy", "method": {"name": "r²SCAN+rVV10", "program": "dft", "known_error": "On molecular and organic crystals with hydrogen in our tests, none with a Hubbard U, it put 14 formation energies 0.1 eV per atom below their measured enthalpies, and made volumes 5% too small, on average. Its competing phases and elements may have used any of our builds. Put on one zero, their energies agreed within 0.13 meV per atom in nine of ten, but about one magnetic run in fifty ended in another state."}, "notes": ["The hull is built from a list of measured and predicted phases of these elements, in the same method. Most of those were relaxed by a learned potential and then loosely by DFT, which in a few left the potential's cell as it was.", "In our tests the cohesive energies of 22 transition metals missed by 0.4 eV per atom on average, and a compound carries its elements' errors in proportion.", "The formation energy leaves out zero-point energy, which matters with so much hydrogen.", "The cohesive energy is relative to free atoms, and not to free molecules.", "An organic compound can lie far above the hull and still keep, since its bonds change only over high barriers.", "The groups are judged by their atoms' distances, and leave out bonds to metals.", "A label such as H1 counts that element's sites, in the structure's order.", "The formation energy is relative to N₂ molecules, H₂ molecules, ferromagnetic fcc Ni, graphite and O₂ molecules.", "Our list of phases has no other structure of this formula, so none was compared.", "Without a U, the gap in r²SCAN+rVV10 of a compound with moments on an open d shell can be several times too narrow.", "r²SCAN+rVV10 can choose the wrong magnetic order, or give one to a crystal that really has none."], "caution": "Some of these results are doubtful; see the notes after them.", "values": {"formation_energy_eV_per_atom": -0.406, "energy_above_hull_meV_per_atom": 156, "cohesive_energy_eV_per_atom": 4.53, "band_gap_eV": 2.39, "gap_is_direct": false, "least_direct_gap_eV": 2.41, "density_g_per_cm3": 1.66, "volume_Å3_per_atom": 7.77, "magnetic_order": "ferromagnetic", "kind_of_order_is_decided_in_this_method": false, "net_moment_μB_per_formula_unit": 2.0, "covalent_groups_of_non_metals_per_formula_unit": {"C6H15NO3": 2, "C8H4O4": 1}, "dimensions_of_bonding": 0, "is_polar": false, "nearest_neighbours_Å": {"H–O": 0.98, "H–C": 1.08, "C–O": 1.26, "C–C": 1.39, "N–C": 1.48, "Ni–O": 2.07}, "neighbours": {"N": "3 C (2 at 1.48 and 1 at 1.49 Å) and 1 Ni at 2.09 Å", "H1, H2, H3, H4, H5, H6, H7, H8, H10, H11, H12, H14, H15 and H16": "1 C at 1.08 to 1.10 Å", "H9 and H13": "1 O at 1.01 to 1.02 Å, facing 1 O at 1.54 to 1.58 Å (O–H···O 173 to 177°)", "H17": "1 O at 0.98 Å, facing 1 O at 1.84 Å (O–H···O 158°)", "Ni": "4 O at 2.07 Å and 2 N at 2.09 Å [NiO₄N₂ octahedron, angles 84 to 96°]", "C1, C7 and C8": "2 H at 1.09 to 1.10 Å (107 to 108° apart), 1 N at 1.48 to 1.49 Å and 1 C at 1.51 to 1.52 Å (N–C–C 112 to 117°)", "C2 and C3": "1 H at 1.08 Å and 2 C at 1.39 to 1.40 Å (C–C–C 120 to 121°)", "C4, C6 and C9": "2 H at 1.09 to 1.10 Å (107 to 109° apart), 1 O at 1.41 to 1.43 Å and 1 C at 1.51 to 1.52 Å (O–C–C 110 to 111°)", "C5": "3 C (2 at 1.40 and 1 at 1.50 Å)", "C10": "2 O at 1.26 and 1.27 Å (124° apart) and 1 C at 1.50 Å", "O1 and O2": "1 H at 1.01 to 1.02 Å, 1 C at 1.43 Å and 1 Ni at 2.07 Å (C–O–Ni 108 to 112°)", "O3": "1 H at 0.98 Å and 1 C at 1.41 Å", "O4 and O5": "1 C at 1.26 to 1.27 Å"}, "lowest_mixture_of_other_formulas": [{"formula": "H2O", "space_group": "R-3", "share_of_atoms": 0.358, "formation_energy_eV_per_atom": -1.067, "structure_is_from": "the Materials Project"}, {"formula": "C", "share_of_atoms": 0.269}, {"formula": "NH3·H2O", "space_group": "Pbca", "share_of_atoms": 0.209, "formation_energy_eV_per_atom": -0.675}, {"formula": "CH4", "space_group": "I-43m", "share_of_atoms": 0.149, "formation_energy_eV_per_atom": -0.258, "structure_is_from": "the Materials Project"}, {"formula": "Ni", "share_of_atoms": 0.015}], "energy_above_that_mixture_meV_per_atom": 156}, "structure": {"cell": {"a": 7.779, "b": 8.413, "c": 9.12, "alpha": 89.79, "beta": 73.07, "gamma": 66.79}, "sites": [["N", "2i", 0.1279, 0.8441, 0.1511], ["H", "2i", 0, 0.757, 0.3581], ["H", "2i", 0.0515, 0.6049, 0.9801], ["H", "2i", 0.0905, 0.3186, 0.2545], ["H", "2i", 0.1085, 0.0169, 0.656], ["H", "2i", 0.1594, 0.3054, 0.815], ["H", "2i", 0.153, 0.0638, 0.2291], ["H", "2i", 0.1567, 0.8837, 0.4461], ["H", "2i", 0.261, 0.5118, 0.5974], ["H", "2i", 0.2613, 0.7551, 0.7609], ["H", "2i", 0.2638, 0.5671, 0.1455], ["H", "2i", 0.3016, 0.5105, 0.8614], ["H", "2i", 0.3371, 0.1277, 0.6786], ["H", "2i", 0.3586, 0.9598, 0.8582], ["H", "2i", 0.3519, 0.9507, 0.3862], ["H", "2i", 0.376, 0.9008, 0.1124], ["H", "2i", 0.4018, 0.6624, 0.0158], ["H", "2i", 0.4525, 0.6624, 0.4231], ["Ni", "1a", 0, 0, 0], ["C", "2i", 0.0443, 0.1469, 0.7201], ["C", "2i", 0.0498, 0.3976, 0.3627], ["C", "2i", 0.1471, 0.5058, 0.5549], ["C", "2i", 0.1853, 0.6272, 0.9367], ["C", "2i", 0.1987, 0.4015, 0.4171], ["C", "2i", 0.2001, 0.1695, 0.7753], ["C", "2i", 0.2414, 0.9237, 0.2066], ["C", "2i", 0.2545, 0.6665, 0.0666], ["C", "2i", 0.291, 0.8645, 0.3514], ["C", "2i", 0.4102, 0.2911, 0.3276], ["O", "2i", 0.1393, 0.7713, 0.849], ["O", "2i", 0.2315, 0.0689, 0.8992], ["O", "2i", 0.4262, 0.6877, 0.3253], ["O", "2i", 0.4431, 0.2012, 0.2045], ["O", "2i", 0.4562, 0.7072, 0.6197]], "relaxed_in": "r²SCAN+rVV10", "before_relaxation": {"source": "a measured one from the Crystallography Open Database", "space_group": "P-1", "cell": {"a": 7.891, "b": 8.635, "c": 9.2, "alpha": 89.42, "beta": 72.74, "gamma": 66.32}, "sites": [["N", "2i", 0.1267, 0.8453, 0.1505], ["H", "2i", 0.0023, 0.76, 0.3424], ["H", "2i", 0.0682, 0.6095, 0.9825], ["H", "2i", 0.0848, 0.3245, 0.2745], ["H", "2i", 0.1012, 0.0376, 0.6539], ["H", "2i", 0.1578, 0.2868, 0.8115], ["H", "2i", 0.1627, 0.0471, 0.2256], ["H", "2i", 0.1716, 0.8754, 0.4323], ["H", "2i", 0.2443, 0.5124, 0.5888], ["H", "2i", 0.2467, 0.7605, 0.7701], ["H", "2i", 0.2542, 0.5859, 0.1396], ["H", "2i", 0.2892, 0.529, 0.8697], ["H", "2i", 0.3229, 0.1289, 0.6881], ["H", "2i", 0.3434, 0.9658, 0.8595], ["H", "2i", 0.3478, 0.9333, 0.3826], ["H", "2i", 0.3621, 0.8989, 0.1217], ["H", "2i", 0.3894, 0.6599, 0.0222], ["H", "2i", 0.451, 0.6627, 0.4147], ["Ni", "1a", 0, 0, 0], ["C", "2i", 0.0432, 0.1476, 0.7202], ["C", "2i", 0.0506, 0.3954, 0.3663], ["C", "2i", 0.1456, 0.5068, 0.5527], ["C", "2i", 0.1853, 0.6322, 0.938], ["C", "2i", 0.1975, 0.4007, 0.4188], ["C", "2i", 0.1994, 0.1658, 0.7746], ["C", "2i", 0.2393, 0.922, 0.2058], ["C", "2i", 0.2538, 0.6708, 0.0664], ["C", "2i", 0.2914, 0.862, 0.3487], ["C", "2i", 0.409, 0.2899, 0.3303], ["O", "2i", 0.1395, 0.774, 0.8505], ["O", "2i", 0.2306, 0.0636, 0.8965], ["O", "2i", 0.4277, 0.6889, 0.32], ["O", "2i", 0.4413, 0.1988, 0.2108], ["O", "2i", 0.4599, 0.7052, 0.6192]]}}, "measured": ["Measured at 100 K: a = 7.891 Å, b = 8.635 Å, c = 9.200 Å, α = 89.42°, β = 72.74° and γ = 66.32° (Haukka et al., Acta Crystallographica E, 2005; COD 2207625). The relaxed volume is 4.3% smaller. In the measured cell, the relaxed fractional coordinates put every atom but H within 0.07 Å of its measured place, and every H within 0.18 Å. A measured place of H is often rough, above all where it was found with X-rays, which hardly see H and put it too near the atom that it is bonded to."], "notes_on_the_results": {"notes": ["DFT reaches this structure both by itself and after a learned potential has taken the relaxation's first steps. No distortion of lower symmetry was looked for, except any that an order of spins or orbitals brings, so the crystal may be unstable against one.", "The strongest bonds, judged by their lengths, form separate NiC₁₂O₆N₂H₃₀ and C₈H₄O₄ groups, and the shortest contact between those is H–O at 1.54 Å. Between atoms other than H it is O–O at 2.56 Å.", "The magnetic order is undecided, since the lowest states are too close to rank with confidence. The spins lie 7.8 Å or more apart and hardly couple, so they would be paramagnetic at all but the lowest temperatures.", "The band gap runs from the top of the valence bands at the zone-boundary point k = (0.5, 0, 0.5) in the majority spin to the bottom of the conduction bands at the zone-boundary point k = (0.5, 0, 0.5) in the other. The least direct gap within one spin lies at the zone-boundary point k = (0.5, 0, 0.5). Here k is in the reciprocal axes of the conventional cell."]}, "run_times": {"relaxation_and_ground_state": ["The learned potential PET-OMat, first guess at the structure, which DFT may not use (67 atoms): 60 s on 4 vCPUs (AMD EPYC).", "r²SCAN+rVV10 single point, 20 runs: from 7 s (67 atoms, 18 k-points, spin-polarised, light settings) to 48 s (67 atoms, 80 k-points, spin-polarised) on 16 vCPUs, summing to 5.0 min.", "r²SCAN+rVV10 relaxation, 5 runs (spin-polarised): from 20 s (67 atoms, 18 k-points, 2 steps) to 55 s (67 atoms, 18 k-points, 16 steps) on 16 vCPUs, summing to 3.0 min.", "r²SCAN+rVV10 single point with band energies, 2 runs (67 atoms, 80 k-points, spin-polarised): 33 s (bands at 47 k-points) and 47 s (bands at 109 k-points) on 16 vCPUs (AMD EPYC).", "Together these used 2.5 vCPU-hours."]}}